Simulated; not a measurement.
{"formula": "TaFe2", "space_group": "P6_3/mmc", "property": "relaxed structure and ground state", "method": {"name": "MS2", "program": "VASP 6.6.1", "in_general": "The crystal is relaxed with density functional theory in VASP, a plane-wave PAW code, using MS2, a meta-GGA functional, with spin. DFT starts from a learned potential's guess (PET-MAD or PET-OMat) where that lies near the starting structure, and from the starting structure too where the guess goes far. A few collinear magnetic orders are tried wherever a moment survives, and the relaxation keeps the starting symmetry unless such an order lowers it. All this is at 0 K, for perfectly ordered crystals, without zero-point energy, spin–orbit coupling, a Hubbard U or long-range dispersion forces. VASP gives the energies, forces and stresses, and our own optimiser moves the atoms and the cell, with the stress corrected for the finite cutoff. In our tests, runs on one structure settled in states up to 0.17 eV per atom apart, and volumes were up to 8% too small.", "caveats": ["In our tests on magnetic metals, MS2's runs in VASP on one structure settled in states up to 0.17 eV per atom apart."]}, "values": {"volume_Å3_per_atom": 12.76, "density_g_per_cm3": 12.69, "formation_energy_eV_per_atom": -0.168, "band_gap_eV": 0.0, "magnetic_order": "ferromagnetic", "net_spin_moment_μB_per_formula_unit": 2.69, "largest_atomic_spin_moment_μB": 1.68}, "structure": {"cell": {"a": 4.758, "c": 7.81}, "sites": [["Ta", "4f", "1/3", "2/3", 0.0618], ["Fe", "2a", 0, 0, 0], ["Fe", "6h", 0.8329, 0.6658, 0.25]], "relaxed_in": "MS2", "starting_structure": "a calculated one from the Materials Project", "before_relaxation": {"space_group": "P6_3/mmc", "cell": {"a": 4.865, "c": 7.906}, "sites": [["Ta", "4f", "1/3", "2/3", 0.0577], ["Fe", "2a", 0, 0, 0], ["Fe", "6h", 0.8307, 0.6614, 0.25]]}}, "notes_on_the_results": {"notes": ["Relaxed TaFe₂: space group P6_3/mmc, 12 atoms in the primitive cell, 12.76 Å³ per atom, 12.69 g/cm³", "Neighbours: Ta has 12 Fe (6 at 2.79 and 6 at 2.80 Å) and 4 Ta (3 at 2.91 and 1 at 2.94 Å). Fe1 has 6 Fe at 2.39 Å and 6 Ta at 2.79 Å [icosahedron]. Fe2 has 6 Fe (2 at 2.37, 2 at 2.38 and 2 at 2.39 Å) and 6 Ta (2 at 2.79 and 4 at 2.80 Å) [icosahedron].", "Formation energy: −0.168 eV per atom, from bcc Ta (space group Im-3m) and ferromagnetic bcc Fe (space group Im-3m).", "Magnetism: ferromagnetic, with a net moment of 2.69 μB per formula unit (μ₀M = 0.818 T). The moments within atomic spheres, whose radii are about 0.4 of each atom's shortest bond and so grow with it, are Ta −0.25, Fe1 1.02, Fe2 1.68 μB.", "This is the lowest state found from 12 collinear starts (five more did not converge). On the structure relaxed from parallel spins, rougher runs with fewer k-points give the states these energies in meV per Fe, by the share of pairs that are opposed: parallel, 0; none of Fe2–Fe2 at 2.38 Å and half of Fe1–Fe2 at 2.39 Å, +37; parallel (0.3 to 1.2 μB on only 3/4 of the Fe), +52. With each relaxed and with the full k-points, the best other state lies 31 meV per Fe higher. The list leaves out further states, from +56 up.", "Band gap (MS2): none, so it is a metal. The density of states at the Fermi level, averaged over about 0.1 eV, is 0.76 per eV per atom. Its spin polarisation is 12%, in favour of the minority spin."]}, "run_times": {"this_calculation": ["VASP, MS2 single point, 9 runs (12 atoms, light settings): from 7.3 min (48 k-points, spin-polarised) to 1.7 h (196 k-points, spin-polarised) on 4 vCPUs, summing to 5.5 h.", "VASP, MS2 single point, 10 runs (spin-polarised): from 8.0 min (12 atoms, 196 k-points, light settings) to 5.2 h (24 atoms, 96 k-points, light settings) on 16 vCPUs, summing to 19 h.", "The learned potential PET-OMat, finite-difference Hessian to precondition DFT's relaxation, 6 runs (12 atoms): 7 to 12 s each on 4 vCPUs, summing to 58 s.", "VASP, MS2 relaxation, 5 runs (12 atoms, spin-polarised): from 49 min to 4.0 h (both of those: 196 k-points, 5 steps) on 16 vCPUs (AMD EPYC), summing to 9.5 h.", "VASP, MS2 relaxation (12 atoms, 405 k-points, spin-polarised, 3 steps): 42 min on 32 vCPUs (Intel Xeon).", "VASP, MS2 single point, with its SCF unconverged, 4 runs (12 atoms, 196 k-points, spin-polarised, light settings): 2.0 to 2.6 h each on 16 vCPUs, summing to 9.0 h.", "VASP, check of an input that wasn't run, unfinished, 2 runs: 1 to 2 s each on 16 vCPUs (AMD EPYC).", "VASP, MS2 single point, unfinished, 3 runs (24 atoms, 96 k-points, spin-polarised, light settings): 6.0 h each on 16 vCPUs (AMD EPYC), summing to 18 h.", "VASP, MS2 single point with band energies (12 atoms, 405 k-points, bands at 88 k-points, spin-polarised): 91 min on 16 vCPUs (AMD EPYC).", "Together these used 949 vCPU-hours."]}}